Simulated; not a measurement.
{"formula": "Zr4N3", "space_group": "I4/mmm", "property": "electric field gradients and quadrupole couplings", "method": {"name": "r²SCAN", "program": "dft", "known_error": "In our tests on 74 crystals, 83 quadrupole couplings of various elements lay typically 10% from the measured ones, and within 25% four times in five, though small ones can be far off."}, "notes": ["The gradients are for atoms at rest. Vzz is the tensor's principal value of largest size. A coupling is the size of eQVzz/h, for the isotope's tabulated quadrupole moment Q (Stone, IAEA, INDC(NDS)-0833, 2021). A site's number counts its element's sites in the structure's order."], "caution": "Some of these results are doubtful; see the notes after them.", "structure": {"cell": {"a": 4.579, "c": 9.251}, "sites": [["Zr", "4c", 0, 0.5, 0], ["Zr", "4e", 0, 0, 0.2371], ["N", "2a", 0, 0, 0], ["N", "4d", 0, 0.5, 0.25]], "relaxed_in": "r²SCAN", "starting_structure": "a calculated one from the Alexandria database"}, "values": {"sites": {"Zr1": {"Vzz_1e21_V_per_m2": 7.06, "asymmetry": 0.21, "isotope": "91Zr", "quadrupole_coupling_size_MHz": 30.0, "highest_NQR_line_MHz": 8.93}, "Zr2": {"Vzz_1e21_V_per_m2": -0.22, "asymmetry": 0.0, "isotope": "91Zr", "quadrupole_coupling_size_MHz": 0.933, "highest_NQR_line_MHz": 0.28}, "N1": {"Vzz_1e21_V_per_m2": 0.05, "asymmetry": 0.0, "Vzz_axis": "along c (towards a neighbouring Zr)", "isotope": "14N", "quadrupole_coupling_size_MHz": 0.026, "highest_NQR_line_MHz": 0.019}, "N2": {"Vzz_1e21_V_per_m2": -0.13, "asymmetry": 0.0, "Vzz_axis": "along c (towards a neighbouring Zr)", "isotope": "14N", "quadrupole_coupling_size_MHz": 0.062, "highest_NQR_line_MHz": 0.047}}}, "ground_state": {"method": "r²SCAN", "program": "dft", "energy_above_hull_meV_per_atom": 30, "magnetic_order": "none"}, "notes_on_the_results": {"notes": ["At N2, a coarser mesh of k-points changes the gradient by 8%.", "By Löwdin's projections, N1's p orbital along the axis of Vzz holds 1.39 electrons, and the two across it 1.41 each on average; N2's p orbital along the axis of Vzz holds 1.42 electrons, and the two across it 1.41 each on average. These counts move charge from anions to cations, so they compare only between sites with like neighbours, and to about 0.03 electron. In our tests an imbalance of under 0.2 electron followed the gradient poorly.", "At Zr1 and Zr2, a coarser mesh of k-points may change the gradient by up to a quarter, or by 0.04 × 10²¹ V/m² where it is small.", "The remaining notes are on the crystal's structure and ground state.", "Another structure of this formula, one from OQMD in space group C2/m, lies 28 meV per atom below the crystal."]}, "run_times": {"this_property": ["r²SCAN single point with electric field gradients (7 atoms, 3,888 k-points): 8 s on 16 vCPUs (AMD EPYC).", "r²SCAN single point with electric field gradients (7 atoms, 2,025 k-points): 15 s on 4 vCPUs (AMD EPYC).", "r²SCAN single point (7 atoms, 972 k-points): 11 s on 4 vCPUs (AMD EPYC).", "Together these used 3.9 vCPU-minutes."]}}